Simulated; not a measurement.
{"formula": "Rb2MnBr6", "space_group": "Fm-3m", "property": "electric field gradients and quadrupole couplings", "method": {"name": "r²SCAN+U+rVV10 (U = 1.7 eV on Mn)", "program": "dft", "known_error": "In our tests on 74 crystals, none a known magnet or with a U, 83 quadrupole couplings lay typically 10% from the measured ones, but small ones can be far off, and in four salts with nearly degenerate d orbitals Fe's Mössbauer splittings were mostly 1.6 to 3 times too large."}, "notes": ["The gradients are for atoms at rest. Vzz is the tensor's principal value of largest size. A coupling is the size of eQVzz/h, for the isotope's tabulated quadrupole moment Q (Stone, IAEA, INDC(NDS)-0833, 2021).", "The gradients are those of the magnetic state, whose order, uneven filling of the orbitals or slight distortion can give a site a gradient or an asymmetry that the structure's symmetry forbids. Where it makes a site's atoms differ, the largest is given. An NQR line leaves out the hyperfine field of that order, which would split it.", "The remaining notes are on the crystal's structure and ground state.", "In our tests on five chlorides and bromides, the gap in r²SCAN with a U was up to 1.5 eV too narrow.", "r²SCAN+U+rVV10 can choose the wrong magnetic order, or give one to a crystal that really has none."], "caution": "The crystal's structure or ground state is in some doubt; see the notes after the results.", "values": {"sites": {"Rb": {"Vzz_1e21_V_per_m2": 0.0}, "Mn": {"Vzz_1e21_V_per_m2": 0.009, "asymmetry": 0.0, "isotope": "55Mn", "quadrupole_coupling_size_MHz": 0.073, "highest_NQR_line_MHz": 0.022}, "Br": {"Vzz_1e21_V_per_m2": 41.0, "asymmetry": 0.0, "Vzz_axis": "along ⟨100⟩ (towards a neighbouring Mn)", "isotope": "79Br", "quadrupole_coupling_size_MHz": 306, "highest_NQR_line_MHz": 153}}}, "structure": {"cell": {"a": 10.295}, "sites": [["Rb", "8c", 0.25, 0.25, 0.25], ["Mn", "4a", 0, 0, 0], ["Br", "24e", 0.2408, 0, 0]], "relaxed_in": "r²SCAN+U+rVV10 (U = 1.7 eV on Mn)", "starting_structure": "a calculated one from the Alexandria database"}, "ground_state": {"method": "r²SCAN+U+rVV10", "program": "dft", "energy_above_hull_meV_per_atom": 25, "magnetic_order": "antiferromagnetic"}, "notes_on_the_results": {"notes": ["Among the atoms of Br, Vzz lies along 3 different directions.", "By Löwdin's projections, Br's p orbital along the axis of Vzz holds 1.59 electrons, and the two across it 1.94 each on average. These counts move charge from anions to cations, so they compare only between sites with like neighbours, and to about 0.03 electron. In our tests such counts followed large changes of a gradient, but not always those of about 10%.", "The remaining notes are on the crystal's structure and ground state.", "The electrons with a U may settle in several states, and this is the lowest that a search found in this cell."]}, "run_times": {"this_property": ["r²SCAN+U+rVV10 single point with electric field gradients (18 atoms, 256 k-points, spin-polarised): 35 s on 16 vCPUs (Intel Xeon).", "r²SCAN+U+rVV10 single point (18 atoms, 256 k-points, spin-polarised): 48 s on 16 vCPUs (Intel Xeon).", "Together these used 22 vCPU-minutes."]}}